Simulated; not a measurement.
{"formula": "Sr3ScSn6", "space_group": "R-3c", "property": "orbital make-up of the electronic states", "method": {"name": "r²SCAN, with Löwdin's projections of the states", "program": "our DFT code", "known_error": "In our tests on 61 crystals, our DFT code and VASP agreed within 0.05 eV on a centre and 1 point on a share nine times in ten, but another choice of orbitals often changes a share by 10 to 60% of itself, and typically moves a centre by 0.1 eV, or by 0.3 for an early metal's d and 0.7 for a metal's p."}, "notes": ["Our DFT code projects the states on free atoms' orbitals, made orthogonal by Löwdin's method, and our own script averages over energy, so counts and shares are approximate.", "A shell's centre is the mean energy of the middle 80% of its filled states, over all its element's atoms, and its marks are the means around their 10% and 90% points. Its count includes its share of the bonds, so a formally empty shell has one too.", "Energies are from the Fermi level, and states are counted down to −17 eV. A shell may have gaps between its marks, so its centre is a mean and needn't be a level. Weight in a distant band can pull a mark far out, and the centre too.", "Densities of states are of both spins, and are converged to about 5%, except beside narrow peaks and in dips. Those at the Fermi level are averaged over about 0.1 eV, so beside a steep edge they take in its tail.", "The rest of the states lies in shells that aren't named, such as most elements' outer s, or in no orbital, as between the atoms. Most metals' empty p shells aren't projected on, so their neighbours' counts and shares take in part of that weight.", "The empty d shell of Sr is projected on for the shares, and not for the counts.", "The d shells of Sr and Sc are wide enough to take in part of the neighbours' states, so their weight in the filled states and at the Fermi level can be too high.", "These states are calculated without spin–orbit coupling, which would split Sn 5p."], "values": {"filled_shells": {"Sc 3d": {"electrons_per_atom": 1.8, "centre_eV": -1.47, "lower_mark_eV": -4.6, "upper_mark_eV": -0.2}, "Sn 5s": {"electrons_per_atom": 1.5, "centre_eV": -7.26, "lower_mark_eV": -9.1, "upper_mark_eV": -4.2}, "Sn 5p": {"electrons_per_atom": 3.1, "centre_eV": -2.08, "lower_mark_eV": -5.4, "upper_mark_eV": -0.5}}, "states_at_the_fermi_level_per_eV_per_atom": 0.55, "mean_states_per_eV_per_atom_in_ranges_from_the_fermi_level": {"−1.5 to 0 eV": 0.57, "−0.3 to 0 eV": 0.45, "0 to 0.3 eV": 0.35, "0 to 1.5 eV": 0.56}, "shares_at_the_fermi_level_percent": {"Sn 5p": 57, "Sr 4d": 20, "Sc 3d": 18, "Sn 5s": 2, "the rest": 3}, "states_at_the_fermi_level_per_eV_per_atom_of_its_element": {"Sr 4d": 0.36, "Sc 3d": 0.99, "Sn 5s": 0.021, "Sn 5p": 0.52}}, "structure": {"cell": {"a": 12.818, "c": 12.753}, "sites": [["Sr", "18e", 0.4324, 0, 0.25], ["Sc", "6b", 0, 0, 0], ["Sn", "36f", 0.0644, 0.2081, 0.3461]], "relaxed_in": "r²SCAN", "starting_structure": "a calculated one from the Alexandria database"}, "ground_state": {"method": "r²SCAN", "program": "our DFT code", "energy_above_hull_meV_per_atom": 74, "magnetic_order": "none"}, "notes_on_the_results": {"notes": ["Within 1.5 eV of the Fermi level the density of states, per eV and atom and averaged over about 0.1 eV, is highest (0.83) at −1.35 eV. Within 1.5 eV of the Fermi level it is lowest (0.23) at +0.25 eV."]}, "run_times": {"this_property": ["Our DFT code, r²SCAN single point with density of states, 2 runs (20 atoms, 5×5×5 k-mesh, 8×8×8 k-mesh for the density of states): 45 to 87 s each on 16 vCPUs.", "Of these, the runs added for the analysis of the shells (methods run: r²SCAN) used 23 vCPU-minutes.", "Of these, the runs added for the analysis of the Fermi level (methods run: r²SCAN) used 12 vCPU-minutes.", "A calculation may also rest on runs that weren't added for it."]}}